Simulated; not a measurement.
{"formula": "Y2Pt2In", "space_group": "P4/mbm", "property": "surface energy and work function", "of": {"face": "(1 0 0)", "termination": "half a plane of In, with Pt at 1.01 Å beneath it as cut"}, "method": {"name": "r²SCAN on a slab", "program": "dft", "known_error": "In our r²SCAN tests, work functions were 0.2 eV too low on average and up to 0.7 (37 faces of 16 crystals), and five elements' mean surface energies within 21% of measurement; compounds' are untested."}, "notes": ["The surface stress is rough: in our test on one face of a metal, it went from 0.8 to 1.9 N/m with the mesh and the thickness.", "The cut leaves half of one plane on each side, and a face that ends in a whole plane can have very different values.", "The cut breaks 14.1 Y–In (3.41 Å), 14.1 Y–Pt (2.98 Å), 7.0 Pt–In (3.03 Å) and 3.5 Pt–Pt (2.85 Å) bonds per nm², for the two new faces together.", "The slab is bare and stoichiometric. A learned potential (PET-OMat) chose its cut and starting positions, from which r²SCAN relaxed it. A reconstruction may have been missed, and no other thickness was tried.", "The values leave out spin–orbit coupling."], "caution": "The crystal's structure or ground state is in some doubt; see the notes after the results.", "structure": {"cell": {"a": 7.738, "c": 3.671}, "sites": [["Y", "4g", 0.1705, 0.6705, 0], ["Pt", "4h", 0.37, 0.87, 0.5], ["In", "2b", 0, 0, 0.5]], "relaxed_in": "r²SCAN", "starting_structure": "a calculated one from the Materials Cloud three-dimensional crystals database, as copied in the data set Massive Atomic Diversity", "slab": {"atoms": 40, "thickness_A": 15.5, "surface_cell": {"a": 3.67, "b": 15.48, "gamma": 90.0}}}, "values": {"surface_energy_J_per_m2": 1.29, "work_function_eV": 3.9, "tensile_surface_stress_averaged_over_directions_N_per_m": 0.7, "outer_atoms_move_out_from_slab_middle_A": {"In": -0.22}}, "ground_state": {"method": "r²SCAN", "program": "dft", "energy_above_hull_meV_per_atom": 30, "magnetic_order": "none"}, "notes_on_the_results": {"notes": ["Another cut of this face gives 1.29 J/m², as the mean of its two sides.", "The remaining notes are on the crystal's structure and ground state.", "Learned potentials relaxed some other structures of this formula and put them higher, and DFT didn't calculate them, so one may still be lower."]}, "run_times": {"this_property": ["The learned potential PET-OMat, first guess at the structure, which DFT may not use (10 atoms): 7 s on 4 vCPUs (Intel Xeon).", "The learned potential PET-OMat, screening and relaxations of candidate slabs, 3 runs (at most 112 atoms): from 43 s (1 face) to 2.5 min (10 faces) on 16 vCPUs (AMD EPYC), summing to 4.1 min.", "r²SCAN relaxation in a fixed cell, 5 runs (cell with vacuum): from 43 s (20 atoms, 50 k-points, 5 steps) to 91 s (40 atoms, 20 k-points, 6 steps) on 16 vCPUs (AMD EPYC), summing to 5.7 min.", "r²SCAN single point, 9 runs: from 14 s (10 atoms, 945 k-points) to 60 s (40 atoms, 42 k-points, cell with vacuum) on 16 vCPUs (AMD EPYC), summing to 5.5 min.", "Together these used 4.1 vCPU-hours.", "These runs were for 5 cuts of its faces together."]}}